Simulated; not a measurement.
{"formula": "Hf3Pd2Zn7", "space_group": "R-3m", "property": "electric field gradients and quadrupole couplings", "method": {"name": "r²SCAN", "program": "our DFT code", "known_error": "In our tests on 74 crystals, none a known magnet or with a U, 83 quadrupole couplings lay typically 10% from the measured ones, but small ones can be far off, and in four salts with nearly degenerate d orbitals Fe's Mössbauer splittings were mostly 1.6 to 3 times too large."}, "notes": ["The gradients are for atoms at rest. Vzz is the tensor's principal value of largest size. A coupling is the size of eQVzz/h, for the isotope's tabulated quadrupole moment Q (Stone, IAEA, INDC(NDS)-0833, 2021). A site's number counts its element's sites in the structure's order.", "Spin–orbit coupling is left out, which can move the gradients at and beside Hf. In our tests it moved some heavy elements' by next to nothing, and Bi's in Bi₂Se₃ by over half.", "The gradient at Pd is what is left of large parts that cancel. In our repeats of gradients over 0.3 × 10²¹ V/m² that passed our other checks, our DFT code's and VASP's sizes differed by over a quarter at 3 of 36 sites of Pd and 12 of 55 of Pt.", "The gradients are those of the magnetic state, whose order, uneven filling of the orbitals or slight distortion can give a site a gradient or an asymmetry that the structure's symmetry forbids. Where it makes a site's atoms differ, the largest is given. An NQR line leaves out the hyperfine field of that order, which would split it.", "The remaining notes are on the crystal's structure and ground state.", "r²SCAN can give a metal moments that are too large, or that the real one lacks, and can choose the wrong order."], "caution": "Some of these results are doubtful; see the notes after them.", "values": {"sites": {"Hf1": {"Vzz_1e21_V_per_m2": 18.5, "asymmetry": 0.0, "isotope": "177Hf", "quadrupole_coupling_size_MHz": 1505, "highest_NQR_line_MHz": 322}, "Hf2": {"Vzz_1e21_V_per_m2": 5.27, "asymmetry": 0.0, "isotope": "177Hf", "quadrupole_coupling_size_MHz": 430, "highest_NQR_line_MHz": 92.1}, "Pd": {"Vzz_1e21_V_per_m2": -0.24, "asymmetry": 0.0, "isotope": "105Pd", "quadrupole_coupling_size_MHz": 3.75, "highest_NQR_line_MHz": 1.13}, "Zn1": {"Vzz_1e21_V_per_m2": 3.48, "asymmetry": 0.0, "Vzz_axis": "along c", "isotope": "67Zn", "quadrupole_coupling_size_MHz": 10.3, "highest_NQR_line_MHz": 3.08}, "Zn2": {"Vzz_1e21_V_per_m2": -2.85, "asymmetry": 0.12, "Vzz_axis": "at 82° to its shortest bond (to Zn)", "isotope": "67Zn", "quadrupole_coupling_size_MHz": 8.39, "highest_NQR_line_MHz": 2.51}}}, "structure": {"cell": {"a": 5.115, "c": 25.202}, "sites": [["Hf", "3a", 0, 0, 0], ["Hf", "6c", 0, 0, 0.1448], ["Pd", "6c", 0, 0, 0.3344], ["Zn", "3b", 0, 0, 0.5], ["Zn", "18h", 0.1641, 0.8359, 0.2489]], "relaxed_in": "r²SCAN", "starting_structure": "a calculated one from the Alexandria database"}, "ground_state": {"method": "r²SCAN", "program": "our DFT code", "energy_above_hull_meV_per_atom": 52, "magnetic_order": "ferromagnetic"}, "notes_on_the_results": {"notes": ["At Hf1, Hf2 and Pd, a coarser mesh of k-points may change the gradient by up to a quarter, or by 0.04 × 10²¹ V/m² where it is small."]}, "run_times": {"this_property": ["Our DFT code, r²SCAN single point with electric field gradients, 2 runs (12 atoms, spin-polarised): 43 s (500 k-points) and 1.9 min (1,323 k-points) on 16 vCPUs (Intel Xeon)."]}}